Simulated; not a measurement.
{"formula": "La2Pt3InGa4", "space_group": "P-4m2", "property": "electric field gradients and quadrupole couplings", "method": {"name": "r²SCAN", "program": "dft", "known_error": "These runs use's own PAW data, which differ from the ground state's."}, "notes": ["The gradients are for atoms at rest. Vzz is the tensor's principal value of largest size. A coupling is the size of eQVzz/h, for the isotope's tabulated quadrupole moment Q (Stone, IAEA, INDC(NDS)-0833, 2021). A site's number counts its element's sites in the structure's order.", "Spin–orbit coupling is left out, which can move the gradients at and beside Pt and In. In our tests it moved some heavy elements' by next to nothing, and Bi's in Bi₂Se₃ by over half."], "caution": "Some of these results are doubtful; see the notes after them.", "structure": {"cell": {"a": 4.358, "c": 10.697}, "sites": [["La", "2g", 0, 0.5, 0.2614], ["Pt", "1a", 0, 0, 0], ["Pt", "2g", 0, 0.5, 0.6229], ["In", "1b", 0.5, 0.5, 0], ["Ga", "1c", 0.5, 0.5, 0.5], ["Ga", "1d", 0, 0, 0.5], ["Ga", "2g", 0, 0.5, 0.8541]], "relaxed_in": "r²SCAN", "starting_structure": "a calculated one from the Alexandria database"}, "values": {"sites": {"La": {"Vzz_1e21_V_per_m2": 7.08, "asymmetry": 0.31, "isotope": "139La", "quadrupole_coupling_size_MHz": 35.3, "highest_NQR_line_MHz": 7.48}, "Pt1": {"Vzz_1e21_V_per_m2": -6.65, "asymmetry": 0.0, "Vzz_axis": "along c"}, "Pt2": {"Vzz_1e21_V_per_m2": 2.98, "asymmetry": 0.55, "Vzz_axis": "at right angles to c"}, "In": {"Vzz_1e21_V_per_m2": -8.52, "asymmetry": 0.0, "isotope": "115In", "quadrupole_coupling_size_MHz": 159, "highest_NQR_line_MHz": 26.5}, "Ga1": {"Vzz_1e21_V_per_m2": -1.8, "asymmetry": 0.0, "isotope": "69Ga", "quadrupole_coupling_size_MHz": 7.45, "highest_NQR_line_MHz": 3.73}, "Ga2": {"Vzz_1e21_V_per_m2": -1.28, "asymmetry": 0.0, "isotope": "69Ga", "quadrupole_coupling_size_MHz": 5.31, "highest_NQR_line_MHz": 2.66}, "Ga3": {"Vzz_1e21_V_per_m2": -2.3, "asymmetry": 0.51, "isotope": "69Ga", "quadrupole_coupling_size_MHz": 9.53, "highest_NQR_line_MHz": 4.97}}}, "ground_state": {"method": "r²SCAN", "program": "dft", "energy_above_hull_meV_per_atom": 26, "magnetic_order": "none"}, "notes_on_the_results": {"notes": ["By Löwdin's projections in the DFT code, Pt1's d orbitals hold 9.04 electrons, and dxy + dx²−y² − (dxz + dyz)/2 − dz² is +0.03, with z along the axis of Vzz; Pt2's d orbitals hold 8.98 electrons, and dxy + dx²−y² − (dxz + dyz)/2 − dz² is +0.02, with z along the axis of Vzz. These counts move charge from anions to cations, so they compare only between sites with like neighbours, and to about 0.03 electron. A positive imbalance makes Vzz more positive, but uneven p orbitals, which aren't counted, often outweigh it.", "The gradient at Pt1 and Pt2 is what is left of large parts that cancel.", "At La, In, Ga1, Ga2 and Ga3, a coarser mesh of k-points may change the gradient by up to a quarter, or by 0.04 × 10²¹ V/m² where it is small.", "We haven't compared a gradient at Pt1 and Pt2 with measurement, so the known error doesn't cover it."]}, "run_times": {"this_property": ["r²SCAN single point with electric field gradients (10 atoms, 1,960 k-points): 1.8 min on 4 vCPUs (Intel Xeon).", "r²SCAN single point with electric field gradients on a coarser k-mesh as a check (10 atoms, 968 k-points): 2.3 min on 4 vCPUs (Intel Xeon).", "r²SCAN single point (10 atoms, 432 k-points): 36 s on 4 vCPUs (AMD EPYC).", "Together these used 19 vCPU-minutes."]}}